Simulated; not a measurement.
{"formula": "Rb2ScUSe4", "space_group": "P2/m", "property": "electric field gradients and quadrupole couplings", "method": {"name": "r²SCAN+rVV10", "program": "dft", "known_error": "In our tests on 74 crystals, none a known magnet or with a U, 83 quadrupole couplings lay typically 10% from the measured ones, but small ones can be far off, and in four salts with nearly degenerate d orbitals Fe's Mössbauer splittings were mostly 1.6 to 3 times too large."}, "notes": ["The gradients are for atoms at rest. Vzz is the tensor's principal value of largest size. A coupling is the size of eQVzz/h, for the isotope's tabulated quadrupole moment Q (Stone, IAEA, INDC(NDS)-0833, 2021). A site's number counts its element's sites in the structure's order.", "Spin–orbit coupling is left out, which can move the gradients at and beside U. In our tests it moved some heavy elements' by next to nothing, and Bi's in Bi₂Se₃ by over half.", "The gradients are those of the magnetic state, whose order, uneven filling of the orbitals or slight distortion can give a site a gradient or an asymmetry that the structure's symmetry forbids. Where it makes a site's atoms differ, the largest is given. An NQR line leaves out the hyperfine field of that order, which would split it.", "The remaining notes are on the crystal's structure and ground state.", "A partly filled 5f shell has several states in r²SCAN, and a calculation can end in one that is up to 0.1 eV per atom above the lowest, with another gap and another ranking of the magnetic orders.", "The ground state's moments on uranium are the spins alone, without the orbital moments that spin–orbit coupling brings. The real moments on uranium, and their order, may be quite different, or they may vanish.", "r²SCAN puts the filled 5f levels of uranium too high and the empty ones too low, which can close a gap, and then makes its magnetic order unreliable.", "r²SCAN+rVV10 can give a metal moments that are too large, or that the real one lacks, and can choose the wrong order."], "caution": "Some of these results are doubtful; see the notes after them.", "structure": {"cell": {"a": 7.205, "b": 4.171, "c": 8.237, "beta": 106.89}, "sites": [["Rb", "1a", 0, 0, 0], ["Rb", "1e", 0.5, 0.5, 0], ["Sc", "1f", 0, 0.5, 0.5], ["U", "1g", 0.5, 0, 0.5], ["Se", "2m", 0.2157, 0, 0.6909], ["Se", "2n", 0.2503, 0.5, 0.3017]], "relaxed_in": "r²SCAN+rVV10", "starting_structure": "a calculated one from the Alexandria database"}, "values": {"sites": {"Rb1": {"Vzz_1e21_V_per_m2": -6.53, "asymmetry": 0.14, "isotope": "87Rb", "quadrupole_coupling_size_MHz": 21.1, "highest_NQR_line_MHz": 10.6}, "Rb2": {"Vzz_1e21_V_per_m2": -5.21, "asymmetry": 0.09, "isotope": "87Rb", "quadrupole_coupling_size_MHz": 16.8, "highest_NQR_line_MHz": 8.42}, "Sc": {"Vzz_1e21_V_per_m2": 0.74, "asymmetry": 0.74, "Vzz_axis": "at 88° to its shortest bond (to Se)", "isotope": "45Sc", "quadrupole_coupling_size_MHz": 3.94, "highest_NQR_line_MHz": 0.796}, "U": {"Vzz_1e21_V_per_m2": null}, "Se1": {"Vzz_1e21_V_per_m2": -5.93, "asymmetry": 0.52}, "Se2": {"Vzz_1e21_V_per_m2": 5.17, "asymmetry": 0.41}}}, "ground_state": {"method": "r²SCAN+rVV10", "program": "dft", "energy_above_hull_meV_per_atom": 19, "magnetic_order": "ferromagnetic", "kind_of_order_is_decided_in_this_method": false}, "notes_on_the_results": {"notes": ["In 10²¹ V/m², Vzz comes out as +12.9 (asymmetry 0.97) at U. That isn't given as a value, since the f shell may be partly filled, and this calculation can't be relied on for which of its orbitals are filled.", "At Rb1, Rb2, Se1 and Se2, a coarser mesh of k-points may change the gradient by up to a quarter, or by 0.04 × 10²¹ V/m² where it is small.", "Where the asymmetry is near 1, Vzz's sign and axis say little.", "The remaining notes are on the crystal's structure and ground state.", "The magnetic order is undecided, since the lowest states are too close to rank with confidence.", "The ground state's bands, in r²SCAN+rVV10, touch or overlap only slightly, and that functional can close a real gap.", "Spin–orbit coupling takes the ground state's density of states at the Fermi level from 0.07 to 0.11 per eV per atom."]}, "run_times": {"this_property": ["r²SCAN+rVV10 single point with electric field gradients, with its SCF unconverged (8 atoms, 1,680 k-points, spin-polarised): 15 min on 16 vCPUs (Intel Xeon).", "r²SCAN+rVV10 single point with electric field gradients (8 atoms, 1,680 k-points, spin-polarised): 18 min on 32 vCPUs (Intel Xeon).", "r²SCAN+rVV10 single point with electric field gradients (8 atoms, 792 k-points, spin-polarised): 16 min on 16 vCPUs (Intel Xeon).", "Together these used 18 vCPU-hours."]}}